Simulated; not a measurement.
{"formula": "BaYSi4N7", "space_group": "P6_3mc", "property": "Bader charges", "method": {"name": "r²SCAN, with Bader's analysis of the density", "program": "our DFT code", "known_error": "In our tests on over 100 crystals, our DFT code's and VASP's mean charges of an element differed by 0.01 e in the median, and by about 0.3 e at most, in perchlorates, where our DFT code's match a calculation with all the electrons."}, "notes": ["Sites are numbered by element in the order of the structure's list, and are given only where an element's atoms differ by 0.05 e or more.", "A Bader charge is not an oxidation state: in a salt it's usually smaller, and in an alloy it also counts how the atoms share the space.", "Our own script averages the atoms' charges, and gives any maximum of the density on a bond between two like atoms of a non-metal or metalloid to those atoms.", "The remaining notes are on the crystal's structure and ground state.", "The gap in r²SCAN is typically 20 to 30% too narrow, by our tests."], "values": {"mean_charges_e": {"Ba": 1.48, "Y": 2.17, "Si": 3.13, "N": -2.31}, "charges_of_unlike_sites_e": {"N1": -2.36, "N2": -2.3, "N3": -2.3}, "mean_basin_volumes_Å3": {"Ba": 21.9, "Y": 12.1, "Si": 3.5, "N": 15.6}}, "structure": {"cell": {"a": 6.058, "c": 9.87}, "sites": [["Ba", "2b", "1/3", "2/3", 0], ["Y", "2b", "1/3", "2/3", 0.3733], ["Si", "2a", 0, 0, 0.4516], ["Si", "6c", 0.1742, 0.8258, 0.6832], ["N", "2a", 0, 0, 0.2605], ["N", "6c", 0.1524, 0.8476, 0.5113], ["N", "6c", 0.4874, 0.5126, 0.7355]], "relaxed_in": "r²SCAN", "starting_structure": "a calculated one from the Materials Project"}, "ground_state": {"method": "r²SCAN", "program": "our DFT code", "energy_above_hull_meV_per_atom": 0, "magnetic_order": "none"}, "run_times": {"this_property": ["Our DFT code, r²SCAN single point with Bader charges (26 atoms, 144 k-points): 56 s on 4 vCPUs (AMD EPYC)."]}}